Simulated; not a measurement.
{"formula": "HfTi4Se8", "space_group": "R-3m", "property": "magnetic ground state among collinear orders", "method": {"name": "r²SCAN", "program": "dft", "known_error": "On metals with no moment on V to Ni or in an f shell in our tests, it told rightly whether a magnet has a net moment or is an antiferromagnet in 4 of 7, gave moments to 7 of 18 that have no magnetic order, and made weak magnets' moments several times too large. Its competing phases and elements may have used any of our builds. Put on one zero, their energies agreed within 0.13 meV per atom in nine of ten, but about one magnetic run in fifty ended in another state."}, "notes": ["The moments are spins alone, and a site's is that within a sphere whose radius is about 0.4 of its atom's shortest bond.", "A label such as Ti1 counts that element's sites, in the structure's order.", "The values with spin–orbit coupling rest on a further run, with no atom moved and the spins started along c. All the others leave it out.", "The polarisation is averaged over about 0.1 eV.", "Without a U, r²SCAN can turn an insulating sulfide or selenide with moments into a metal, as r²SCAN did GaV₄S₈ in our tests, though most such metals had no gap in HSE06 either.", "r²SCAN can give a metal moments that are too large, or that the real one lacks, and can choose the wrong order."], "caution": "Some of these results are doubtful; see the notes after them.", "structure": {"cell": {"a": 7.276, "c": 18.519}, "sites": [["Hf", "3a", 0, 0, 0], ["Ti", "3b", 0, 0, 0.5], ["Ti", "9d", 0.5, 0, 0.5], ["Se", "6c", 0, 0, 0.2456], ["Se", "18h", 0.1635, 0.8365, 0.5834]], "relaxed_in": "r²SCAN", "starting_structure": "a calculated one from the Alexandria database"}, "values": {"magnetic_order": "ferrimagnetic", "kind_of_order_is_decided_in_this_method": true, "net_moment_μB_per_formula_unit": 1.09, "magnetisation_T": 0.045, "site_moments_μB": {"Hf": 0.03, "Ti1": -0.58, "Ti2": 0.48, "Se1": -0.03}, "spin_polarisation_at_fermi_level_percent": 13, "with_spin_orbit": {"sizes_of_spin_moments_μB": {"Ti": {"from": 0.48, "to": 0.58}}, "net_spin_moment_μB_per_formula_unit": 1.11}, "without_it_on_the_same_k_points": {"sizes_of_spin_moments_μB": {"Ti": {"from": 0.48, "to": 0.58}}, "net_spin_moment_μB_per_formula_unit": 1.11}, "list_of_orders": [{"order": "the ground state's order (spins opposed in all of the Ti1–Ti2 pairs at 3.64 Å, all at 6.30 Å and all at 6.52 Å)", "energy_meV_per_magnetic_atom": 0}, {"order": "spins opposed in all of the Ti1–Ti2 pairs at 3.64 Å, all at 6.30 Å and none at 6.52 Å", "energy_meV_per_magnetic_atom": 3.6}, {"order": "spins opposed in 2/3 of the Ti1–Ti2 pairs at 3.64 Å, 2/3 at 6.30 Å and 2/3 at 6.52 Å", "energy_meV_per_magnetic_atom": 6.0}, {"order": "spins opposed in 2/3 of the Ti1–Ti2 pairs at 3.64 Å, 1/3 at 6.30 Å and 1/3 at 6.52 Å", "energy_meV_per_magnetic_atom": 6.7}]}, "ground_state": {"method": "r²SCAN", "program": "dft", "energy_above_hull_meV_per_atom": 47}, "notes_on_the_results": {"notes": ["By their coarse meshes of k-points, the list's energies can be several meV off.", "Spins are opposed in all of the Ti1–Ti2 pairs at 3.64 Å and in none of the Ti2–Ti2 pairs at 3.64 Å.", "This is the lowest state found from ten collinear starts. The list's distances and energies, per Ti, are from rougher runs with fewer k-points, on the structure relaxed from parallel spins. Some spins of a parallel start turned over by themselves, so there is no relaxed parallel state to compare with. The list leaves out further states, from +8.7 up."]}}